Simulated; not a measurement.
{"material": "amorphous SiO₂/largely crystalline HfO₂ with an oxide layer of 75% Mo and 25% Dy", "family": "dipole layers between amorphous silica and largely crystalline hafnia", "design": {"dopant": "Mo", "codopant": "Dy", "share": 25}, "added_cations_1e14_per_cm2": {"Dy": 1.81, "Mo": 5.44}, "method": "Learned potentials made this structure. NEP89 quenched the two films, and PET-MAD relaxed them, and then, with every mass set to 25 u, melted the middle of the stack at 5000 K, held it at 3200 K for 4.5 ps, cooled it to 1400 K in 9 ps and then to 100 K, and relaxed it. r²SCAN in our DFT code at 500 eV (PAW, Γ point, dipole correction) then relaxed it for up to 12 steps, towards 0.12 eV/Å. Atoms tagged 0 stayed where the potentials put them, and those tagged 2 moved as one body. The undoped stacks' and crystalline oxides' values were calculated beforehand in our DFT code, with the same PAW files. A threshold shift is the vacuum step of a blank, which is the same stack with a layer of HfO₂, less this stack's. The learned potential is poor for open 4f shells, so it melted Y in place of Dy, and only the DFT relaxation tells the two apart. There Dy is trivalent, with its 4f electrons held in the core, so their levels are left out of the gap.", "check_against_measurements": "This method missed its check: for six elements, differences between mean shifts were 0.32 V off, where 0.25 was allowed and predicting no change gives 0.44. That supports a large change's direction, and not its size. The other quantities are unchecked. Measured with Dy alone, in other stacks: about −0.25 V from a 1 nm cap, of which an unknown share reached the interface (Van Elshocht et al., Journal of Vacuum Science and Technology B 27, 209, 2009). No measured shift was compared for Mo.", "limits": "There is no silicon channel, gate metal or fixed charge, and the layer was put at the interface by hand. The potentials have no explicit long-range electrostatics. PET-MAD's energies favour large dipoles more than r²SCAN's do, so it probably exaggerates differences between layers. The slab's free faces can set its gap. The melt's height is fixed by an assumed volume for each oxide, which the added thickness mostly repeats.", "note": "This is one small glass. Its step scatters from glass to glass by 0.6 to 1.2 V, depending on the layer, so only the mean of many is a prediction. A state's shares are as our DFT code divides it among the atoms, and another division would give other shares.", "caution": "Some of these results are doubtful; see the notes after them.", "zero_of_the_shifts": "The blank only adds HfO₂ to HfO₂, which should shift nothing, yet its vacuum step lies 0.26 ± 0.05 V from that of the stack with no layer, for an unknown cause. So the zero of these shifts is unsure by about that much, and those from the blank were mostly more negative than the measured ones. This layer's mean shift is negative from the blank and positive from the stack with no layer, so the calculation doesn't show which way it moves a threshold.", "threshold_shift_of_all_cells_V": {"mean": -0.153, "standard_error": 0.077, "cells": 123, "mean_from_the_stack_with_no_layer": 0.105}, "r2SCAN": {"vacuum_step_hafnia_less_silica_eV": -0.227, "slab_gap_eV": 1.597, "highest_filled_state_shares": {"O": 0.95, "Si": 0.0, "Hf": 0.05, "Dy": 0.0, "Mo": 0.0}, "lowest_empty_state_shares": {"O": 0.37, "Si": 0.02, "Hf": 0.0, "Dy": 0.0, "Mo": 0.6}, "threshold_shift_V": -1.201, "largest_force_left_eV_per_angstrom": 0.18, "dopants": {"Dy": {"effective_coordination_number": 4.67, "oxygen_bond_angstrom": 2.229, "share_of_its_oxygens_on_Si": 0.22, "share_of_its_oxygens_on_Hf": 0.56}, "Mo": {"effective_coordination_number": 3.89, "oxygen_bond_angstrom": 1.774, "share_of_its_oxygens_on_Si": 0.26, "share_of_its_oxygens_on_Hf": 0.26}}, "Si_O_Si_bridges": 44, "oxygens_on_one_Si": 8, "O_O_bonds": 0}, "structure_from_the_learned_potentials": {"cell_angstrom": [10.5, 10.5, 31.0], "elements": "O Si Si Si O O O Si O O O Si Si O Si O Si Si Si O Si O O Si O O O Si Si O O O O O Si O O Si O O Si O O O O Si O O Si O O O O Si O Si O O O Si Si O O Si O O O O O O O O O O O O O O O Hf O O O Hf O O O Hf O O Hf O Hf O O O O Hf O O O Hf O O Hf O O Hf Hf Hf O O O Hf O Hf O O O O O Hf Hf Hf Hf O O O Hf Hf O O Hf O O O Hf Hf Hf O Hf O O O O O Dy O O O Mo O O Mo O O O O Mo Mo O O O O Mo O O O Mo O Dy O O", "tags": "00111100000110111001000110100110001110100111110011010100111110001101111012212111111212121221211121122221122121122121221212122111122212221121222111111111111111111111111111111", "positions_angstrom": [[3.377, 3.662, 6.168], [4.443, 4.417, 7.152], [7.244, 6.665, 9.274], [5.437, 1.844, 13.861], [8.279, 6.669, 12.837], [2.169, 6.948, 14.652], [4.053, 10.207, 8.617], [3.452, 9.07, 7.614], [10.32, 10.194, 5.982], [0.429, 7.787, 7.265], [9.6, 4.135, 7.479], [3.272, 0.003, 12.782], [4.574, 0.24, 10.07], [0.727, 4.237, 5.524], [4.734, 4.449, 12.669], [4.176, 1.786, 10.067], [2.689, 8.44, 15.035], [1.226, 7.245, 8.613], [0.24, 4.218, 8.598], [9.101, 8.797, 14.521], [5.361, 7.169, 7.096], [0.87, 9.965, 8.436], [9.397, 2.346, 5.491], [9.634, 8.565, 10.224], [0.822, 1.279, 10.216], [4.699, 8.564, 6.71], [8.36, 1.877, 10.838], [9.644, 3.925, 5.892], [10.428, 0.563, 9.112], [2.6, 9.319, 13.673], [9.308, 10.093, 9.78], [4.219, 6.012, 7.029], [7.773, 5.666, 8.124], [6.551, 6.678, 6.104], [1.406, 2.143, 11.451], [4.765, 4.154, 11.095], [10.0, 3.797, 9.949], [0.819, 9.331, 6.936], [6.449, 1.807, 12.573], [2.749, 7.837, 8.451], [1.814, 3.294, 6.371], [8.39, 7.73, 9.663], [2.217, 1.204, 12.482], [8.69, 0.835, 17.963], [6.144, 5.15, 13.043], [2.756, 5.473, 14.446], [6.019, 4.172, 6.759], [0.948, 5.666, 8.709], [7.202, 0.904, 11.474], [6.195, 0.243, 10.361], [9.992, 1.498, 7.858], [9.783, 8.562, 11.847], [1.41, 1.772, 5.96], [3.797, 3.333, 10.108], [2.364, 9.515, 6.486], [7.235, 5.285, 6.614], [3.828, 9.998, 11.325], [2.306, 3.344, 10.795], [0.542, 7.874, 9.917], [9.304, 3.143, 11.257], [7.423, 5.482, 12.124], [4.112, 3.984, 8.676], [5.928, 7.349, 8.624], [10.37, 1.303, 6.277], [6.903, 5.926, 10.659], [0.074, 2.72, 12.19], [1.483, 3.366, 7.969], [7.873, 10.178, 12.325], [1.5, 4.404, 14.502], [8.407, 4.229, 11.999], [4.47, 3.12, 13.532], [8.346, 4.826, 5.498], [8.539, 1.527, 21.766], [3.354, 5.38, 23.692], [10.353, 0.129, 23.689], [6.815, 4.379, 19.794], [6.853, 7.907, 23.502], [8.549, 4.028, 21.59], [5.109, 4.068, 21.61], [3.294, 8.215, 21.421], [5.042, 6.779, 21.858], [1.547, 1.56, 21.843], [3.359, 4.446, 19.836], [10.354, 3.906, 25.077], [1.582, 9.363, 21.686], [8.602, 2.612, 25.449], [10.375, 4.583, 19.926], [1.603, 1.242, 23.971], [1.639, 4.067, 21.611], [5.103, 7.864, 25.457], [3.354, 3.904, 25.074], [10.314, 9.752, 19.928], [5.105, 1.241, 23.971], [6.69, 4.671, 16.13], [1.584, 6.791, 21.756], [5.033, 3.095, 17.641], [3.352, 2.653, 23.488], [8.576, 0.304, 20.166], [5.145, 1.524, 21.813], [1.607, 5.052, 25.508], [3.353, 0.126, 23.686], [8.604, 6.498, 23.989], [1.603, 2.612, 25.442], [10.373, 1.783, 19.798], [1.686, 5.548, 20.118], [8.604, 10.308, 25.505], [10.354, 5.382, 23.696], [6.848, 8.245, 21.402], [10.353, 9.161, 25.084], [1.556, 0.374, 20.198], [0.116, 3.226, 17.047], [5.104, 2.611, 25.443], [10.346, 2.657, 23.49], [8.487, 5.541, 20.186], [5.104, 5.051, 25.507], [10.318, 8.305, 21.432], [10.345, 7.908, 23.502], [8.601, 7.865, 25.464], [6.807, 10.009, 15.834], [6.852, 2.655, 23.489], [6.824, 6.878, 19.976], [8.603, 1.245, 23.974], [6.795, 2.912, 21.301], [5.106, 6.493, 23.985], [6.855, 3.904, 25.077], [8.6, 9.341, 21.707], [3.149, 9.547, 19.752], [9.188, 3.75, 14.622], [5.035, 0.255, 20.071], [3.354, 9.16, 25.08], [6.856, 5.38, 23.694], [1.605, 10.307, 25.502], [10.361, 3.05, 21.36], [5.102, 10.307, 25.503], [1.601, 7.865, 25.456], [8.605, 5.053, 25.509], [5.133, 5.585, 20.175], [3.375, 2.965, 21.363], [6.854, 9.159, 25.083], [8.728, 5.88, 18.093], [1.604, 6.494, 23.985], [6.854, 0.127, 23.689], [3.351, 7.905, 23.5], [8.648, 6.785, 21.84], [3.497, 5.435, 13.021], [9.874, 8.452, 17.327], [3.627, 8.415, 17.952], [6.942, 7.327, 16.133], [6.067, 1.977, 15.292], [10.207, 7.11, 19.773], [5.164, 4.64, 16.832], [1.309, 0.581, 18.005], [5.027, 9.304, 21.521], [6.146, 8.522, 15.272], [10.328, 0.873, 15.752], [3.42, 7.002, 19.808], [5.003, 6.005, 17.997], [6.481, 8.353, 13.49], [10.36, 1.326, 17.37], [10.466, 4.293, 15.545], [3.782, 5.026, 15.618], [6.918, 9.665, 19.912], [6.689, 1.629, 19.671], [2.144, 8.91, 16.437], [8.396, 8.534, 13.04], [4.497, 0.506, 13.716], [1.434, 6.292, 18.053], [10.158, 5.961, 15.955], [10.188, 6.885, 17.861], [5.013, 10.231, 18.046], [6.407, 1.234, 17.279], [3.337, 1.556, 19.937], [4.32, 8.219, 15.524]]}, "structure_after_r2SCAN": {"cell_angstrom": [10.5, 10.5, 31.0], "elements": "O Si Si Si O O O Si O O O Si Si O Si O Si Si Si O Si O O Si O O O Si Si O O O O O Si O O Si O O Si O O O O Si O O Si O O O O Si O Si O O O Si Si O O Si O O O O O O O O O O O O O O O Hf O O O Hf O O O Hf O O Hf O Hf O O O O Hf O O O Hf O O Hf O O Hf Hf Hf O O O Hf O Hf O O O O O Hf Hf Hf Hf O O O Hf Hf O O Hf O O O Hf Hf Hf O Hf O O O O O Dy O O O Mo O O Mo O O O O Mo Mo O O O O Mo O O O Mo O Dy O O", "tags": "00111100000110111001000110100110001110100111110011010100111110001101111012212111111212121221211121122221122121122121221212122111122212221121222111111111111111111111111111111", "positions_angstrom": [[3.377, 3.662, 6.168], [4.443, 4.417, 7.152], [7.238, 6.669, 9.274], [5.287, 1.884, 13.913], [7.902, 6.907, 12.937], [1.888, 7.104, 14.614], [4.053, 10.207, 8.617], [3.452, 9.07, 7.614], [10.32, 10.194, 5.982], [0.429, 7.787, 7.265], [9.6, 4.135, 7.479], [3.131, 0.091, 12.745], [4.508, 0.298, 10.075], [0.727, 4.237, 5.524], [4.528, 4.514, 12.744], [4.048, 1.827, 10.055], [2.405, 8.603, 14.968], [1.226, 7.245, 8.613], [0.24, 4.218, 8.598], [9.09, 8.991, 14.527], [5.361, 7.169, 7.096], [0.87, 9.965, 8.436], [9.397, 2.346, 5.491], [9.606, 8.559, 10.252], [0.764, 1.33, 10.211], [4.699, 8.564, 6.71], [8.191, 2.103, 10.853], [9.644, 3.925, 5.892], [10.428, 0.563, 9.112], [2.378, 9.418, 13.56], [9.316, 10.102, 9.8], [4.219, 6.012, 7.029], [7.773, 5.666, 8.124], [6.551, 6.678, 6.104], [1.292, 2.246, 11.428], [4.589, 4.191, 11.168], [9.933, 3.883, 9.94], [0.819, 9.331, 6.936], [6.304, 1.872, 12.63], [2.749, 7.837, 8.451], [1.814, 3.294, 6.371], [8.388, 7.733, 9.62], [2.13, 1.335, 12.45], [7.994, 1.243, 18.149], [5.947, 5.244, 13.04], [2.46, 5.612, 14.504], [6.019, 4.172, 6.759], [0.948, 5.666, 8.709], [7.115, 1.057, 11.508], [6.119, 0.35, 10.408], [9.992, 1.498, 7.858], [9.637, 8.514, 11.869], [1.41, 1.772, 5.96], [3.698, 3.38, 10.109], [2.364, 9.515, 6.486], [7.235, 5.285, 6.614], [3.73, 10.064, 11.312], [2.176, 3.431, 10.724], [0.523, 7.88, 9.919], [9.196, 3.32, 11.272], [7.257, 5.622, 12.176], [4.112, 3.984, 8.676], [5.928, 7.349, 8.624], [10.37, 1.303, 6.277], [6.815, 5.981, 10.659], [-0.035, 2.825, 12.171], [1.483, 3.366, 7.969], [7.963, 10.406, 12.284], [1.152, 4.634, 14.733], [8.378, 4.467, 12.038], [4.356, 3.195, 13.64], [8.346, 4.826, 5.498], [7.772, 2.095, 21.909], [2.547, 5.961, 23.84], [9.546, 0.71, 23.837], [6.035, 4.881, 19.928], [6.046, 8.489, 23.65], [7.759, 4.591, 21.733], [4.326, 4.615, 21.763], [2.512, 8.734, 21.558], [4.235, 7.34, 21.996], [0.736, 2.12, 21.994], [2.575, 4.951, 19.991], [9.547, 4.487, 25.226], [0.794, 9.899, 21.851], [7.795, 3.194, 25.597], [9.584, 5.101, 20.062], [0.796, 1.824, 24.12], [0.841, 4.616, 21.76], [4.295, 8.446, 25.605], [2.547, 4.486, 25.223], [9.517, 10.26, 20.093], [4.298, 1.823, 24.12], [6.308, 4.679, 16.594], [0.808, 7.34, 21.885], [4.303, 3.266, 17.712], [2.545, 3.235, 23.636], [7.778, 0.819, 20.347], [4.354, 2.085, 21.949], [0.8, 5.634, 25.657], [2.546, 0.708, 23.834], [7.796, 7.079, 24.137], [0.796, 3.193, 25.59], [9.632, 2.295, 19.907], [0.903, 6.06, 20.272], [7.797, 10.89, 25.654], [9.547, 5.963, 23.844], [6.047, 8.778, 21.541], [9.545, 9.743, 25.232], [0.767, 0.882, 20.386], [-0.427, 3.593, 17.224], [4.296, 3.192, 25.592], [9.539, 3.239, 23.639], [7.693, 6.066, 20.312], [4.297, 5.633, 25.655], [9.524, 8.828, 21.576], [9.537, 8.49, 23.651], [7.794, 8.447, 25.612], [6.289, 9.873, 16.487], [6.045, 3.237, 23.637], [6.025, 7.397, 20.119], [7.796, 1.827, 24.122], [6.017, 3.452, 21.452], [4.298, 7.075, 24.133], [6.048, 4.486, 25.225], [7.795, 9.886, 21.864], [2.356, 10.065, 19.908], [8.859, 4.012, 14.686], [4.239, 0.811, 20.237], [2.546, 9.742, 25.229], [6.048, 5.962, 23.842], [0.798, 10.889, 25.651], [9.568, 3.58, 21.496], [4.295, 10.889, 25.652], [0.794, 8.447, 25.604], [7.798, 5.635, 25.658], [4.343, 6.096, 20.322], [2.581, 3.504, 21.519], [6.046, 9.741, 25.231], [7.962, 6.404, 18.216], [0.796, 7.076, 24.134], [6.047, 0.709, 23.837], [2.544, 8.487, 23.648], [7.868, 7.344, 21.95], [3.222, 5.426, 13.084], [9.316, 8.832, 17.333], [2.89, 9.0, 18.094], [6.593, 7.228, 15.873], [5.907, 1.9, 15.353], [9.508, 7.631, 19.88], [4.69, 4.837, 17.064], [0.598, 0.896, 18.168], [4.232, 9.863, 21.664], [5.831, 8.636, 15.376], [9.608, 1.273, 15.953], [2.68, 7.524, 19.902], [4.384, 6.242, 18.144], [6.396, 8.953, 13.66], [9.672, 1.718, 17.569], [10.045, 4.62, 15.692], [3.545, 5.241, 15.641], [6.129, 10.174, 20.031], [5.95, 2.127, 19.83], [1.766, 9.213, 16.272], [8.268, 8.752, 13.104], [4.318, 0.577, 13.725], [0.714, 6.669, 18.186], [9.586, 6.248, 16.094], [9.494, 7.289, 17.992], [4.212, 10.731, 18.212], [5.812, 1.464, 17.443], [2.534, 2.076, 20.104], [4.0, 8.365, 15.459]]}, "notes_on_the_results": {"known_limit": "Where our DFT code holds a lanthanide's 4f shell in the core, it uses pslibrary's PAW files with an added f projector. That projector was set by agreement with VASP, so a repeat in VASP isn't wholly independent. "}, "run_times": ["melt and quench of 2 cells with the learned potential PET-MAD, 64 runs (173 atoms): 3,286 to 8,444 s each on 4 vCPUs (AMD EPYC, Intel Xeon).", "r²SCAN relaxation in our DFT code, 126 runs (173 atoms): 131 to 970 s each on 16 vCPUs (AMD EPYC, Intel Xeon).", "HSE06 single point in our DFT code, 4 runs (173 atoms): 811 to 1,374 s each on 16 vCPUs (AMD EPYC, Intel Xeon)."]}